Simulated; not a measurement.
{"formula": "TiCrRuAl", "space_group": "F-43m", "property": "Bader charges", "method": {"name": "r²SCAN, with Bader's analysis of the density", "program": "our DFT code", "known_error": "In our tests on over 100 crystals, our DFT code's and VASP's mean charges of an element differed by 0.01 e in the median, and by about 0.3 e at most, in perchlorates, where our DFT code's match a calculation with all the electrons."}, "notes": ["A Bader charge is not an oxidation state: in a salt it's usually smaller, and in an alloy it also counts how the atoms share the space.", "Our own script averages the atoms' charges, and gives any maximum of the density on a bond between two like atoms of a non-metal or metalloid to those atoms.", "The remaining notes are on the crystal's structure and ground state.", "r²SCAN can choose the wrong magnetic order, or give one to a crystal that really has none."], "caution": "The crystal's structure or ground state is in some doubt; see the notes after the results.", "values": {"mean_charges_e": {"Ti": 1.29, "Cr": 0.03, "Ru": -2.62, "Al": 1.31}, "mean_basin_volumes_Å3": {"Ti": 9.8, "Cr": 13.8, "Ru": 24.9, "Al": 8.3}}, "structure": {"cell": {"a": 6.101}, "sites": [["Ti", "4a", 0, 0, 0], ["Cr", "4c", 0.25, 0.25, 0.25], ["Ru", "4d", 0.75, 0.75, 0.75], ["Al", "4b", 0.5, 0.5, 0.5]], "relaxed_in": "r²SCAN", "starting_structure": "a calculated one from the Open Quantum Materials Database"}, "ground_state": {"method": "r²SCAN", "program": "our DFT code", "energy_above_hull_meV_per_atom": 0, "magnetic_order": "ferromagnetic"}, "notes_on_the_results": {"notes": ["The remaining notes are on the crystal's structure and ground state.", "Calculated moments can open a gap as narrow as this crystal's in one that is really a metal, as r²SCAN's do in TaSe₂, though a real gap may also be wider."]}, "run_times": {"this_property": ["Our DFT code, r²SCAN single point with Bader charges (4 atoms, 9×9×9 k-mesh, spin-polarised): 13 s on 4 vCPUs (AMD EPYC)."]}}